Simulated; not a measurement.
{"formula": "CaMgP2O7", "space_group": "P-1", "property": "spin–orbit splittings at the band edges", "method": {"name": "r²SCAN with spin–orbit coupling", "program": "dft", "known_error": "In our tests on 11 semiconductors with no atom heavier than tellurium, r²SCAN's split-off energies were typically 5% under the measured ones (in Carrier and Wei, arXiv:cond-mat/0403409), while its gaps are usually too narrow, and its spin splittings have had only one test against measurement (Sakano et al., arXiv:1205.3005)."}, "notes": ["The bands, and so the gap, were made self-consistent with spin–orbit coupling, with no atom moved.", "The crystal has an inversion, which with time reversal keeps every level twofold, so no band's spins are split.", "The remaining notes are on the crystal's structure and ground state.", "The gap in r²SCAN is typically 20 to 30% too narrow, by our tests."], "structure": {"cell": {"a": 6.437, "b": 6.531, "c": 6.622, "alpha": 66.14, "beta": 87.03, "gamma": 82.52}, "sites": [["Ca", "2i", 0.14, 0.2313, 0.3203], ["Mg", "2i", 0.3512, 0.4017, 0.7251], ["P", "2i", 0.142, 0.7307, 0.2493], ["P", "2i", 0.3709, 0.8615, 0.8276], ["O", "2i", 0.029, 0.3949, 0.7828], ["O", "2i", 0.066, 0.8838, 0.3631], ["O", "2i", 0.2195, 0.8947, 0.0169], ["O", "2i", 0.2716, 0.7066, 0.7534], ["O", "2i", 0.3283, 0.5542, 0.3646], ["O", "2i", 0.3743, 0.1023, 0.6575], ["O", "2i", 0.4158, 0.244, 0.063]], "relaxed_in": "r²SCAN", "starting_structure": "a guess, made by putting other elements into another crystal's structure, and relaxing or resizing it with learned potentials"}, "values": {"r²SCAN_gap_without_the_coupling_eV": 6.1, "r²SCAN_gap_with_the_coupling_eV": 6.1, "valence_top_at": "Γ", "conduction_bottom_at": "Γ", "valence_spin_splitting_meV": 0, "valence_spin_splitting_coefficient_α_eV_Å": 0, "conduction_spin_splitting_meV": 0, "conduction_spin_splitting_coefficient_α_eV_Å": 0}, "ground_state": {"method": "r²SCAN", "program": "dft", "energy_above_hull_meV_per_atom": 0, "magnetic_order": "none"}, "notes_on_the_results": {"notes": ["Without the coupling, neither edge is a threefold level that lies clear of the other bands, so no split-off energy is given."]}, "run_times": {"this_property": ["r²SCAN+SOC single point with band energies (22 atoms, 48 k-points, with a search for the band edges over many further k-points): 29 s on 16 vCPUs (AMD EPYC)."]}}